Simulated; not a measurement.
{"formula": "VW2Se4S2", "space_group": "P3m1", "property": "magnetocrystalline anisotropy and orbital moments", "method": {"name": "r²SCAN with spin–orbit coupling, in the projected form, by second variation, summed by tetrahedra", "program": "dft", "known_error": "On 20 ferromagnetic metals in our tests, given their measured structures and orders, it had the measured easy direction for 16 and the anisotropy constant within a factor of two for 10, but another order can reverse its sign. r²SCAN has no unique form for spins that can tilt. On 60 random magnets with small cells, in the DFT code but with smearing, older PAW data and coarser k-meshes, the spin–orbit part in its multicollinear form, which we trust less, differed from the projected form's by a median of 21%, and had the other sign for 6. In the projected form, second variation came within 10% of self-consistent runs for 56 of the 58 of those that had both."}, "notes": ["With so heavy an element, second variation can be a third off a self-consistent result.", "The anisotropy is for 0 K, and includes the dipolar energy. We haven't tested the orbital moments against measurements.", "An element's sites are numbered as they come in the structure.", "The remaining notes are on the crystal's structure and ground state.", "r²SCAN+rVV10 can give a metal moments that are too large, or that the real one lacks, and can choose the wrong order."], "caution": "The crystal's structure or ground state is in some doubt; see the notes after the results.", "values": {"anisotropy_constant_MJ_per_m3": -0.1, "anisotropy_energy_meV_per_magnetic_atom": -0.11, "easy_plane_at_right_angles_to": "c", "direction_is_clear_of_the_k_point_error": true, "spin_magnetisation_T": 0.07, "orbital_moments_μB": {"spins along c": {"V": -0.009}, "spins along a": {"V": -0.007}}}, "structure": {"cell": {"a": 3.267, "c": 19.731}, "sites": [["V", "1a", 0, 0, 0], ["W", "1a", 0, 0, 0.3481], ["W", "1b", "1/3", "2/3", 0.6815], ["Se", "1a", 0, 0, 0.5965], ["Se", "1a", 0, 0, 0.7665], ["Se", "1b", "1/3", "2/3", 0.2631], ["Se", "1b", "1/3", "2/3", 0.433], ["S", "1b", "1/3", "2/3", 0.0739], ["S", "1b", "1/3", "2/3", 0.926]], "relaxed_in": "r²SCAN+rVV10", "starting_structure": "a calculated one from the Alexandria database"}, "ground_state": {"method": "r²SCAN+rVV10", "program": "dft", "energy_above_hull_meV_per_atom": 52, "magnetic_order": "ferromagnetic", "kind_of_order_is_decided_in_this_method": false}, "notes_on_the_results": {"notes": ["Spin–orbit coupling is added to the collinear state by second variation. In r²SCAN the spin moments within atomic spheres are V 1.00, S1 −0.08, S2 −0.08 μB.", "The spins lie in the plane at right angles to c. Along c they cost 0.114 meV per magnetic atom more, so K = −0.100 MJ/m³, to within about 0.001 from the k-points and how they are summed.", "In meV per magnetic atom, the energy along a less that along c is made of −0.097 from spin–orbit coupling in second variation with smearing, −0.003 from removing the smearing and −0.014 from the dipolar fields between the atoms (without a sample's shape). Half the change in each element's spin–orbit energy is V −0.079, W +0.000, Se +0.000, S −0.016. That splits what two elements cause together equally between them, and would add up to the first part if second order were exact.", "Orbital moments are means over a site's atoms, projected on orthogonalised (Löwdin) atomic orbitals, in second variation, and positive where parallel to the atom's spin.", "The anisotropy field 2|K|/M would be 3.81 T, but no field, magnetic hardness or energy product is given as a value where μ₀M is under 0.2 T.", "The dipolar part is summed over the spin density of the run without spin–orbit coupling. It leaves out each atom's field on itself, taking an atom to be all the points that lie nearest to it. With touching spheres as the atoms, it would be −0.015 meV per magnetic atom, in place of −0.014.", "In its projected form, r²SCAN sees the spin density only along the direction that is being tested, so a tilt of the spins away from that direction has no exchange field.", "The finest k-mesh has 2,304 points. The directions' energies are summed on it by tetrahedra, which have no smearing but converge more slowly with the k-mesh. The density, the spin and orbital moments and the elements' shares have a Gaussian smearing of 0.1 eV. The PAW data and the cutoff, of 495 eV, are the defaults of the DFT code.", "The remaining notes are on the crystal's structure and ground state.", "The magnetic order is undecided, since the lowest states are too close to rank with confidence.", "The ground state's bands, in r²SCAN+rVV10, touch or overlap only slightly, and that functional can close a real gap.", "Spin–orbit coupling takes the ground state's density of states at the Fermi level from 0.11 to 0.14 per eV per atom."]}, "run_times": {"this_property": ["r²SCAN single point (9 atoms, 288 k-points, spin-polarised): 36 s on 4 vCPUs (Intel Xeon).", "NumPy and SciPy, dipolar sum over the spin density: 6 s on 4 vCPUs (Intel Xeon).", "r²SCAN single point with force-theorem magnetic anisotropy, continued from the converged state, 2 runs (9 atoms, 288 k-points, spin-polarised): 74 s and 5.3 min (2,304-point k-mesh for the non-self-consistent bands) on 4 vCPUs (Intel Xeon).", "Together these used 29 vCPU-minutes."]}}